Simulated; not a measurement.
{"film": "amorphous In–Ga–Zn oxide (In:Ga:Zn = 2:3:1)", "defect": "one added H", "series": "Added H atoms in amorphous In–Ga–Zn oxide (In:Ga:Zn = 2:3:1), from site to site", "method": "Plane-wave PAW DFT in our DFT code, at the one k-point (¼, ¼, ¼) and at the film's own fixed lattice. r²SCAN found the structures, with the middle of a smooth cutoff at 330 eV in the searches and then at 540 eV. HSE06, DD-PBE0 and HISS are single points at those structures, at 510 eV. DD-PBE0 has 1/ε∞ = 0.282 of exact exchange, by the film's calculated ε∞, and HISS is a double range-separated hybrid. An even number of electrons was relaxed without spin, and then tested for a lower magnetic state in r²SCAN, but in the hybrids only at saddles with a narrow gap. \"HSE06, relaxed\" is no single point, but has each structure converged again in HSE06. At each charge DFT relaxed starting structures about the site, and for a full shell that stayed there a learned potential proposed more. The lowest form at the site was taken, which needn't be the lowest in the cell. Where hops were searched, it then settled, step by step, into any lower minimum that it reaches with its electrons kept, either over less than 0.2 eV or, if that minimum is no hop away, by a way no higher than its lowest hop. Values are for the settled form unless they say otherwise. H was searched throughout one sphere, of radius 3.5 Å about an O, so its forms lie at different places. At +1 it's a hydroxyl. At −1 it was searched as H⁻ on metal, and separately as a hydroxyl beside two electrons that metals trap within 4.2 Å of the H, and a level takes the lower of those in each method unless it says otherwise. That second search mostly began by drawing two metals together as the O between them made way. It had no learned potential, hops or settling, so how fast its form arises is unknown, and charge 0 wasn't started from it. A formation energy has the Fermi level at the conduction edge, counts O from ½O₂ and H from ½H₂ at rest, and has Kumagai and Oba's correction for a charge's images. A level (q/q′) is the Fermi level at which those charges tie. Levels are counted from the same method's conduction edge in the perfect cell, with its atoms at rest, so a negative one is in the gap and a positive one in the band. That edge is at Γ, from a 2×2×2 mesh. Electrons that spread over more than a quarter of the atoms are the band's, and give no value. Atoms' shares and charges, lengths and harmonic wavenumbers are r²SCAN's. A free energy adds the ideal gas and three modes for each atom that comes or goes, and no other change in the film's vibrations or edges. To see whether the glass itself had relaxed, each full shell's form was undone, with any missing O put back in the best of up to 25 holes. A form one hop away wasn't, and may include such a gain. It's the end of one of the lowest few hops, and others may end lower. In, Ga and Zn count as bonded to O within 2.65, 2.35 and 2.5 Å, and to H within 2.45, 2.2 and 2.25. A bond to O is broken or made if it passes that by 0.15 Å on both sides. Coordinates are in Å from the O, the vacant site, the H or the middle of two H.", "film's_making": "The film is modelled by 8 cubic, periodic and stoichiometric cells of 174 atoms, with no surface and no hydrogen of their own. A learned potential cooled each from a melt, at 10 K/ps from 1,900 to 700 K, at no pressure. r²SCAN relaxed the cells to zero pressure, though a cube keeps a shear stress of about 1 GPa, and aged them: it put a vacancy (neutral, and +2) or a proton at each O, or a hydride beside each metal atom, relaxed, undid that and relaxed again, and kept any form that was over 0.04 eV lower with no O–O or metal–metal bond. A wider search can still find lower ones. A sputtered or ALD film isn't made so, and its structure may differ.", "known_errors": "At 34 sites r²SCAN's search was repeated with twice the effort and another seed. Of their 60 forms, 49 kept their energy within 0.05 eV. Seven came out lower, by up to 0.4 eV (about 30% of r²SCAN's gap), and four higher, by up to 0.75. Forms in five compositions were relaxed again in cells eight times as large, in r²SCAN at the lower cutoff and with no new search. Some bare vacancies then gave their electrons to the band, and fell by 0.4 to 1.5 eV (30% of r²SCAN's gap or more), so the small cell can hold forms that a film wouldn't. They were all three neutral ones whose filled level lay within 0.3 eV of the conduction edge, three of 13 from there to 0.7, and seven of nine at +1 within 0.6, but none of 13 deeper forms. With electrons kept at the defect, 39 levels moved by 0.05 eV (root mean square; 4% of that gap), and 81 formation energies by 0.06, but 20 others, in which more than five atoms move over 0.5 Å, by 0.18 (15%). At the same structures, 16 r²SCAN levels differed in VASP by 0.04 eV, and 40 formation energies by 0.07 (root mean squares; 3 and 5% of the gap). From each method's conduction edge, 29 levels lay on average 0.57 eV higher in r²SCAN than in the RPA with G₀W₀'s edge, and 0.40 higher in HSE06 (19 and 14% of G₀W₀'s gap). DD-PBE0's and HISS's differed from the RPA's by 2 and 5% of it (root mean squares), though their gaps are 17% wider. Those tests were made before the hydroxyl was searched at −1. With about twice the starts its energy stayed within 0.05 eV at 17 of 24 sites, fell at six, by up to 0.3 eV (about 25% of r²SCAN's gap), and rose at one, by 0.4. A site then also starts from the whole cell's other minima, which lowered about one in eight, by a median of 0.3 eV and up to 1.2. Others may be missed by as much. In cells eight times as large, 20 forms with two electrons trapped beside one H were relaxed again too. Five of the nine whose filled level lay over r²SCAN's conduction edge or within 0.3 eV of it gave them to the band, but none of 11 deeper ones. With their electrons kept, their levels moved by 0.05 eV (root mean square; 3% of r²SCAN's gap). With the hydroxyl, 13 r²SCAN levels differed in VASP by 0.02 eV (2% of the gap), and 11 lay on average 0.57 eV over the RPA's, HSE06's 0.36 over, DD-PBE0's 0.04 under and HISS's 0.06 over (19, 12, 1 and 2% of G₀W₀'s gap). The correction for images puts its whole charge at the H, which by a model of two point charges lowers its level by about 0.02 eV.", "lab_check": "We found no measured thermodynamic level or formation energy of this defect in an amorphous film, so those and their trends with composition are unchecked. r²SCAN and HSE06 make H a shallow donor in crystalline ZnO, In₂O₃ and β-Ga₂O₃, as H or muonium is observed to be, while DD-PBE0 and HISS put its (+1/−1) level 0.3 eV under β-Ga₂O₃'s conduction edge. In dense amorphous InGaZnO₄ each method makes the lowest H⁺ stabler than the lowest H⁻ up to the conduction edge, in all eight cells, and in HSE06 no neutral atom was stable at any of 58 sites, as measured carriers and muons imply. A hydroxyl beside two trapped electrons, which was searched after that check, is stabler than the cell's lowest H⁺ at the edge in one of them in DD-PBE0 and HISS, and in none in r²SCAN or HSE06. With no bar set, H⁻'s filled level there (at the 50 or so sites where it stood out from the valence band) was on average 27% shallower in HSE06 than a measured state that grows with H but may be OH's, and 3 to 6% deeper in HISS and DD-PBE0. Five of hydrogen's harmonic wavenumbers in crystalline ZnO and In₂O₃ were 5.3% from measured ones in r²SCAN (root mean square, with the stretches' anharmonicity taken out), which just misses our bar of 5%. HSE06's gap of amorphous InGaZnO₄ is 21% under measured ones, and DD-PBE0's and HISS's are 8 to 9% over.", "cell": {"atoms": "In24 Ga36 Zn12 O102", "side_Å": 13.03, "film's_density_g/cm³": 5.81}, "site": "cell 1, site 167, an O that was chosen at random, apart from its cell's others", "cell's_gap_eV": {"r²SCAN": 1.36, "HSE06": 2.52, "DD-PBE0": 3.54, "HISS": 3.45, "HSE06, relaxed": 2.57}, "calculated_static_permittivity_in_the_correction": 12.9, "charges": [{"charge": "+1", "starting_structures": "57, of which 8 went to another place or bonding", "hydrogen_is": "a hydroxyl", "hydrogen": [{"nearest_O_Å": 0.985, "next_O_Å": 1.95, "between_those_O_Å": 2.88, "nearest_O's_metals": "Ga at 2.02 Å (5 O), Ga at 2.06 Å (5 O), Zn at 2.06 Å (5 O)", "Bader_charge_e": 0.63}], "from_the_chosen_site_Å": 3.26, "film's_change": {"furthest_move": "O by 1.02 Å", "move_over_0.5_Å": "3 O", "bonds_broken": "1 In–O and 1 Ga–O"}, "atoms_within_3.5_Å_xyz": "H 0.00 0.00 0.00; O -0.16 0.33 0.91; O -0.38 -1.07 -1.59; O 2.42 0.23 0.76; Ga -1.70 -0.58 1.85; Zn -0.96 2.23 0.89; Ga 1.28 -0.36 2.23; O -1.27 -2.19 0.87; Ga -1.57 -2.27 -0.95; O -2.66 1.07 1.16; O 0.88 3.03 0.33; Ga 2.44 2.07 0.62; Ga 0.38 -3.06 1.05; O -0.37 -0.69 3.18; Ga -0.47 -0.45 -3.28; O 1.63 -2.21 2.08", "H's_wavenumbers_cm⁻¹": [3387, 1010, 905], "formation_energy_eV": {"r²SCAN": -0.86, "HSE06": -0.72, "DD-PBE0": -0.3, "HISS": -0.4, "HSE06, relaxed": -0.7}, "of_which_the_images'_correction_in_r²SCAN_eV": 0.12}, {"charge": "0", "searched_without": "any start from the hydroxyl beside trapped electrons, which with one electron may be a form too, and the lowest", "starting_structures": "2, of which 1 trapped their charge elsewhere in the film and 1 gave electrons to the conduction band", "no_form": "r²SCAN found none here, and the hybrids weren't tried."}, {"charge": "−1", "searched_as": "H⁻ on metal", "starting_structures": "45, of which 10 went to another place or bonding and 10 gave electrons to the conduction band", "hydrogen_is": "H on metal", "hydrogen": [{"nearest_O_Å": 2.382, "its_metals": "Ga at 1.54 Å (3 O), Ga at 1.92 Å (4 O)", "Bader_charge_e": -0.4}], "from_the_chosen_site_Å": 3.06, "film's_change": {"furthest_move": "Ga by 2.21 Å", "move_over_0.5_Å": "2 Ga, 4 O, 1 Zn and 1 In", "bonds_broken": "4 Ga–O and 2 Zn–O", "bonds_made": "2 In–O, 2 Ga–O and 1 Zn–O"}, "atoms_within_3.5_Å_xyz": "H 0.00 0.00 0.00; Ga -0.55 0.10 -1.43; Ga -0.86 -0.58 1.62; O -0.03 -2.10 1.13; O 0.18 0.81 2.36; O -2.18 0.67 1.09; O 0.53 1.23 -2.28; O 2.46 -1.29 -0.53; O -0.49 -1.62 -2.32; O -2.45 0.48 -1.54; Ga -1.15 2.20 1.81; O 0.43 3.14 1.33", "H's_wavenumbers_cm⁻¹": [2074, 836, 617], "formation_energy_eV": {"r²SCAN": 1.15, "HSE06": 1.06, "DD-PBE0": 0.64, "HISS": 0.79, "HSE06, relaxed": 1.01}, "of_which_the_images'_correction_in_r²SCAN_eV": 0.11, "a_lower_form_one_hop_away": {"hop": "from H on metal to a hydroxyl", "barrier_in_r²SCAN_eV": 0.99, "formation_energy_eV": {"r²SCAN": 0.83, "HSE06": 0.71, "DD-PBE0": 0.3, "HISS": 0.49, "HSE06, relaxed": 0.66}}}, {"charge": "−1", "searched_as": "a hydroxyl beside two trapped electrons", "starting_structures": "86, of which 34 gave electrons to the conduction band, 19 went to another place or bonding and 5 trapped their charge elsewhere in the film", "hydrogen_is": "a hydroxyl", "hydrogen": [{"nearest_O_Å": 1.0, "next_O_Å": 1.75, "between_those_O_Å": 2.7, "nearest_O's_metals": "Ga at 2.01 Å (5 O), Zn at 2.05 Å (5 O), Ga at 2.14 Å (5 O)", "Bader_charge_e": 0.63}], "trapped_electrons": {"of_the_highest_filled_level": "Ga with 3 O has 19% (and gains 0.66 e), Ga with 3 O has 16% (and gains 0.53 e)", "closest_of_those_metals": "Ga–Ga at 2.40 Å, against 3.05 in the perfect film"}, "from_the_chosen_site_Å": 3.37, "film's_change": {"furthest_move": "O by 1.72 Å", "move_over_0.5_Å": "7 O, 3 Ga and 1 In", "bonds_broken": "3 In–O and 3 Ga–O", "bonds_made": "1 In–O and 2 Ga–O"}, "atoms_within_3.5_Å_xyz": "H 0.00 0.00 0.00; O -0.08 0.29 0.95; O -0.38 -0.89 -1.45; Zn -0.74 2.23 0.88; Ga -1.42 -2.05 -0.35; Ga 1.39 -0.47 2.09; O 2.57 0.11 0.60; Ga -1.72 -0.28 2.21; O 1.13 2.88 0.22; Ga 0.54 -3.06 0.59; O -2.57 1.27 1.36; Ga -0.24 -0.49 -3.21; O -2.47 -1.70 1.29; O -0.19 -0.68 3.23; Ga 2.69 1.94 0.49; O -1.37 2.98 -0.84; O -2.89 0.59 -1.78; O 1.67 -2.32 1.94", "H's_wavenumbers_cm⁻¹": [3048, 1097, 1004], "trapped_electrons'_Kohn–Sham_level_eV": {"r²SCAN": -0.67, "HSE06": -1.37, "DD-PBE0": -2.3, "HISS": -2.01, "HSE06, relaxed": -1.45}, "formation_energy_eV": {"r²SCAN": 0.72, "HSE06": 0.51, "DD-PBE0": 0.1, "HISS": 0.26, "HSE06, relaxed": 0.44}, "of_which_the_images'_correction_in_r²SCAN_eV": 0.08, "relaxed_at_+1,_in_r²SCAN_at_the_lower_cutoff": {"over_the_form_given_at_+1_eV": 0.0, "film's_furthest_atom_from_its_first_place_Å": 1.02}}], "level_(+1/−1)_from_the_conduction_edge_eV": {"r²SCAN": 0.79, "HSE06": 0.62, "DD-PBE0": 0.2, "HISS": 0.33, "HSE06, relaxed": 0.57}, "that_level_with_each_form_at_−1_eV": {"searched as H⁻ on metal": {"r²SCAN": 1.0, "HSE06": 0.89, "DD-PBE0": 0.47, "HISS": 0.59, "HSE06, relaxed": 0.85}, "searched as a hydroxyl beside two trapped electrons": {"r²SCAN": 0.79, "HSE06": 0.62, "DD-PBE0": 0.2, "HISS": 0.33, "HSE06, relaxed": 0.57}}, "that_level_with_the_lower_forms_one_hop_away_eV": {"r²SCAN": 0.79, "HSE06": 0.62, "DD-PBE0": 0.2, "HISS": 0.33, "HSE06, relaxed": 0.57}, "stable_charge_at_the_conduction_edge,_before_any_hop": {"r²SCAN": "+1", "HSE06": "+1", "DD-PBE0": "+1", "HISS": "+1", "HSE06, relaxed": "+1"}, "those_methods_agree_on_it": true, "notes": ["In the first form at −1, the film doesn't go back once the defect is undone, but in r²SCAN stays 0.28 eV over where it began."], "note_on_the_runs": "A run of rough relaxations has up to four, with the time of all and the steps of the longest.", "run_times": ["rough r²SCAN relaxations of a search, in our DFT code, 29 runs (174 to 175 atoms): 75 to 594 s each on 8 vCPUs (AMD EPYC, Intel Xeon).", "relaxations with a learned potential, and not DFT, 2 runs (175 atoms): 4 to 6 s each on one shared H100.", "rough r²SCAN relaxations of a search, in our DFT code, 27 runs (174 to 175 atoms): 135 to 3,091 s each on 4 vCPUs (AMD EPYC, Intel Xeon).", "r²SCAN relaxation and single point, in our DFT code, 4 runs (174 to 175 atoms): 157 to 438 s each on 8 vCPUs (AMD EPYC, Intel Xeon).", "single points in HSE06, DD-PBE0, HISS, with the search for lower states, in our DFT code, 3 runs (175 atoms): 42 to 68 s each on one H100.", "HSE06 relaxation and single point, in our DFT code, 3 runs (175 atoms): 23 to 34 s each on one H100.", "r²SCAN force constants by finite differences, in our DFT code, 3 runs (175 atoms): 284 to 824 s each on 8 vCPUs (AMD EPYC, Intel Xeon).", "the molecule H₂ in each method, in our DFT code (2 atoms): 59 s on one H200.", "rough r²SCAN relaxations of a search, in our DFT code (174 atoms): 13 s on one H200.", "r²SCAN relaxation and single point, in our DFT code (174 atoms): 17 s on one H200.", "single points in HSE06, DD-PBE0, HISS, with the search for lower states, in our DFT code (174 atoms): 57 s on one H200.", "HSE06 relaxation and single point, in our DFT code (174 atoms): 25 s on one H200.", "single points in r²SCAN, HSE06, DD-PBE0, HISS, with the search for lower states, in our DFT code (174 atoms): 138 s on one H200.", "single points in HSE06, with the search for lower states, in our DFT code (174 atoms): 40 s on one H200."]}